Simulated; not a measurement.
{"formula": "LiBS3", "space_group": "Pnma", "property": "spin–orbit splittings at the band edges", "method": {"name": "r²SCAN with spin–orbit coupling", "program": "dft", "known_error": "In our tests on 11 semiconductors with no atom heavier than tellurium, r²SCAN's split-off energies were typically 5% under the measured ones (in Carrier and Wei, arXiv:cond-mat/0403409), while its gaps are usually too narrow, and its spin splittings have had only one test against measurement (Sakano et al., arXiv:1205.3005)."}, "notes": ["The bands, and so the gap, were made self-consistent with spin–orbit coupling, with no atom moved.", "The crystal has an inversion, which with time reversal keeps every level twofold, so no band's spins are split.", "Coordinates of k are in the reciprocal axes of the conventional cell.", "The remaining notes are on the crystal's structure and ground state.", "The gap in r²SCAN is typically 20 to 30% too narrow, by our tests."], "caution": "The crystal's structure or ground state is in some doubt; see the notes after the results.", "values": {"r²SCAN_gap_without_the_coupling_eV": 1.51, "r²SCAN_gap_with_the_coupling_eV": 1.51, "valence_top_at": "near k = (0.11, 0, 0.01)", "conduction_bottom_at": "zone-boundary point k = (0.5, 0, 0.5)", "valence_spin_splitting_meV": 0, "valence_spin_splitting_coefficient_α_eV_Å": 0, "conduction_spin_splitting_meV": 0, "conduction_spin_splitting_coefficient_α_eV_Å": 0}, "structure": {"cell": {"a": 5.562, "b": 9.073, "c": 6.369}, "sites": [["Li", "4a", 0, 0, 0], ["B", "4c", 0.0098, 0.25, 0.3967], ["S", "4c", 0.3632, 0.25, 0.3765], ["S", "8d", 0.0867, 0.5866, 0.4243]], "relaxed_in": "r²SCAN", "starting_structure": "a calculated one from the Alexandria database"}, "ground_state": {"method": "r²SCAN", "program": "dft", "energy_above_hull_meV_per_atom": 33, "magnetic_order": "none"}, "notes_on_the_results": {"notes": ["Without the coupling, neither edge is a threefold level that lies clear of the other bands, so no split-off energy is given.", "The remaining notes are on the crystal's structure and ground state.", "Learned potentials relaxed some other structures of this formula and put them higher, and DFT didn't calculate them, so one may still be lower."]}, "run_times": {"this_property": ["r²SCAN+SOC single point with band energies (20 atoms, 36 k-points, with a search for the band edges over many further k-points): 13 s on 16 vCPUs (Intel Xeon)."]}}